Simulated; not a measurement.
{"material": "amorphous Si₄₇Te₅₃", "family": "infrared chalcogenide glasses", "design": {"base": "Te", "second": "Si", "second_percent": 47, "third": null, "third_percent": 0, "fourth": null, "fourth_percent": 0}, "nominal_atomic_percent": {"Si": 47.0, "Te": 53.0}, "method": "One cell of this glass, which learned potentials quenched from the melt and DFT then relaxed. One cell's values scatter about the glass's. The melts were cooled under a load, which was chosen to bring six trial glasses near their measured densities. So fast a quench leaves more disorder than a real glass has, and the composition may really crystallise or unmix. VASP then calculated the cells in r²SCAN+rVV10 at one k-point, without spin. A learned potential proposes how the ions follow a strain or a field, and directions in which it slides are pinned. That can leave one cell's modulus a fifth too high. The moduli are Voigt's averages, an upper bound. Neighbours are counted within 0.4 Å of the sum of their covalent radii but not across four-membered rings, and their means are over the atoms. The mean bond length averages each kind of bond's median. The formation energy is from the elements' crystals and molecules, with no correction. The electrons' responses are plain r²SCAN's. The spectrum is of independent electrons on a finer mesh, with the empty bands raised by HSE06's shift. Tauc's line is fitted where α is 100,000 to 400,000 per cm. The index is at 1550 nm, from that spectrum alone. The index leaves out the defects' absorption, below the Tauc gap or under 0.25 eV in r²SCAN. A nearly gapless cell's index can be a fifth from the others'.", "check_against_measurements": {"summary": "Against measurements on chalcogenide films and glasses, this method's mean error, and its root-mean-square error in a change, were: density 3% low and 4% (32 cases, and 1 with no value); Young's modulus 14% low and 20% (32 cases); index 7% high and 11% (18 cases); dielectric constant κ 4% high and 24% (8 cases, and 2 with no value); Tauc gap 22% low and 29% (27 cases). Over amorphous materials of all sorts, they were 1% high and 2% for 50 bond lengths, and 1% high and 13% for 53 coordination numbers. Between like materials the Tauc gap did no better than predicting no change. There were too few cases to judge dielectric constant κ. No formation energy or thermal conductivity was compared.", "properties": {"density": {"bar": "met", "least_change_taken_as_resolved": "10%"}, "Young's modulus": {"bar": "missed, with an error in a change of 20%, against a bar of 13% and 44% for predicting no change", "least_change_taken_as_resolved": "22%"}, "refractive index": {"bar": "missed, with an error in a change of 11%, against a bar of 3.5% and 22% for predicting no change", "least_change_taken_as_resolved": "13%"}, "mean bond length": {"bar": "missed, with an error in a change of 2.7% among films, against a bar of 2% and 22% for predicting no change", "least_change_taken_as_resolved": "4%"}, "mean coordination number": {"bar": "missed, with an error in a change of 13% (15% among films), against a bar of 10% and 69% for predicting no change", "least_change_taken_as_resolved": "17%"}}, "failed": {"Tauc gap, between like materials": "an error in a change of 29%, against a bar of 9% and 24% for predicting no change"}}, "atoms_in_the_cell": {"Si": 47, "Te": 53}, "density_g_per_cm3": 4.097, "youngs_modulus_gpa": 23.748, "mean_coordination": 2.96, "mean_bond_length_angstrom": 2.497, "formation_energy_ev_per_atom": 0.049, "static_dielectric_constant": 11.135, "refractive_index": 3.074, "tauc_gap_ev": 1.12, "bulk_modulus_gpa": 17.015, "shear_modulus_gpa": 9.369, "electronic_dielectric_constant": 8.689, "hse06_gap_between_levels_at_gamma_ev": 0.974, "failures": [], "structure_from_the_learned_potential": {"cubic_cell_side_angstrom": 14.872, "positions_angstrom": {"Si": [[9.809, 10.751, 0.168], [11.445, 1.112, 14.175], [10.292, 5.039, 6.888], [2.629, 8.214, 4.447], [2.972, 11.218, 10.816], [14.457, 4.65, 5.285], [10.308, 7.252, 9.795], [8.7, 12.614, 7.131], [1.117, 7.041, 3.139], [12.814, 0.412, 10.864], [5.535, 3.803, 1.39], [14.284, 13.402, 11.041], [8.469, 9.962, 13.205], [2.91, 10.838, 0.017], [11.087, 12.712, 4.26], [7.168, 12.985, 3.876], [4.53, 5.048, 6.746], [11.721, 14.603, 2.994], [1.08, 1.515, 9.279], [9.067, 11.572, 3.84], [2.107, 10.82, 8.569], [3.663, 13.052, 0.093], [9.864, 5.16, 10.732], [2.283, 5.022, 2.944], [8.26, 5.413, 12.45], [0.85, 4.585, 7.273], [14.53, 12.132, 2.027], [4.328, 13.376, 2.378], [1.297, 10.444, 1.726], [0.248, 13.116, 13.252], [10.754, 3.897, 3.649], [11.768, 14.115, 0.68], [9.169, 4.08, 8.791], [2.413, 8.119, 6.786], [0.88, 5.083, 10.938], [6.883, 4.638, 8.843], [0.59, 14.206, 2.798], [2.68, 6.015, 7.763], [1.302, 14.123, 9.754], [2.095, 14.508, 13.865], [9.799, 9.974, 11.237], [13.422, 12.568, 0.008], [4.181, 5.088, 4.386], [8.362, 3.894, 14.401], [10.786, 1.62, 10.959], [6.097, 10.553, 13.213], [10.423, 2.931, 0.422]], "Te": [[0.936, 0.921, 0.908], [11.843, 4.75, 1.537], [6.41, 14.823, 2.312], [5.942, 13.008, 13.802], [9.055, 9.572, 2.289], [1.856, 2.712, 11.314], [1.801, 2.227, 6.964], [6.343, 2.351, 14.341], [5.325, 2.927, 3.744], [2.081, 10.606, 4.111], [11.762, 3.894, 11.789], [11.127, 13.355, 6.709], [14.061, 5.148, 9.045], [13.837, 6.938, 4.493], [11.758, 8.384, 11.474], [0.363, 9.143, 7.861], [12.164, 3.393, 5.826], [13.009, 11.098, 3.786], [8.508, 10.351, 6.007], [7.07, 14.21, 6.063], [9.82, 1.607, 2.793], [5.134, 9.906, 10.928], [14.793, 5.937, 12.973], [3.474, 13.671, 11.015], [9.404, 13.181, 0.704], [3.302, 4.79, 0.642], [5.368, 11.321, 3.429], [10.696, 12.124, 10.284], [8.86, 5.127, 4.79], [7.598, 5.284, 1.532], [13.514, 1.382, 8.679], [4.773, 9.14, 0.006], [9.422, 0.538, 12.751], [8.397, 7.539, 13.952], [13.6, 11.185, 10.23], [4.986, 7.457, 3.789], [11.259, 7.259, 7.435], [5.323, 2.915, 7.843], [7.985, 12.782, 9.517], [0.515, 8.156, 0.985], [1.451, 13.019, 7.519], [8.262, 8.739, 9.652], [4.17, 9.811, 7.467], [0.626, 3.216, 3.48], [6.52, 6.568, 7.225], [2.725, 14.294, 4.139], [13.717, 1.47, 13.019], [6.085, 5.015, 11.232], [9.461, 1.587, 8.797], [2.837, 6.524, 10.205], [13.739, 0.31, 4.417], [12.226, 10.376, 14.345], [1.296, 10.647, 12.805]]}}, "structure_relaxed_by_dft": {"cubic_cell_side_angstrom": 14.852, "positions_angstrom": {"Si": [[9.757, 10.682, 0.175], [11.454, 1.081, 14.141], [10.318, 5.036, 6.91], [2.643, 8.209, 4.409], [2.929, 11.168, 10.83], [14.394, 4.716, 5.289], [10.325, 7.239, 9.796], [8.742, 12.641, 7.112], [1.111, 7.062, 3.117], [12.837, 0.361, 10.849], [5.506, 3.788, 1.408], [14.293, 13.357, 11.03], [8.425, 9.906, 13.187], [2.916, 10.866, 0.033], [11.098, 12.718, 4.233], [7.219, 13.022, 3.839], [4.459, 5.015, 6.74], [11.719, 14.589, 2.958], [1.081, 1.519, 9.264], [9.078, 11.593, 3.81], [2.051, 10.767, 8.59], [3.623, 13.072, 0.107], [9.902, 5.147, 10.713], [2.262, 5.026, 2.992], [8.293, 5.382, 12.405], [0.782, 4.599, 7.289], [14.521, 12.153, 1.975], [4.33, 13.377, 2.361], [1.31, 10.465, 1.725], [0.272, 13.106, 13.229], [10.776, 3.911, 3.639], [11.739, 14.058, 0.659], [9.188, 4.073, 8.788], [2.35, 8.093, 6.726], [0.838, 5.082, 10.959], [6.91, 4.64, 8.819], [0.582, 14.216, 2.748], [2.608, 6.014, 7.721], [1.304, 14.106, 9.744], [2.099, 14.537, 13.848], [9.787, 9.988, 11.252], [13.399, 12.53, 14.814], [4.179, 5.067, 4.382], [8.374, 3.863, 14.355], [10.818, 1.59, 10.918], [6.066, 10.525, 13.209], [10.438, 2.906, 0.385]], "Te": [[0.945, 1.001, 0.93], [11.846, 4.743, 1.505], [6.427, 14.812, 2.249], [5.898, 12.983, 13.745], [9.049, 9.535, 2.322], [1.826, 2.727, 11.309], [1.798, 2.249, 6.948], [6.286, 2.394, 14.29], [5.354, 2.902, 3.773], [2.066, 10.591, 4.117], [11.792, 3.877, 11.794], [11.207, 13.251, 6.715], [13.977, 5.099, 9.077], [13.785, 6.986, 4.44], [11.724, 8.354, 11.533], [0.298, 9.137, 7.784], [12.149, 3.39, 5.819], [13.021, 11.107, 3.738], [8.43, 10.392, 5.968], [7.261, 14.35, 5.979], [9.813, 1.647, 2.752], [5.067, 9.816, 10.947], [14.73, 5.85, 13.037], [3.472, 13.621, 10.989], [9.378, 13.119, 0.675], [3.283, 4.764, 0.68], [5.381, 11.377, 3.526], [10.715, 12.121, 10.274], [8.869, 5.079, 4.818], [7.602, 5.223, 1.546], [13.484, 1.384, 8.671], [4.769, 9.146, 0.066], [9.406, 0.557, 12.712], [8.379, 7.469, 13.944], [13.612, 11.121, 10.268], [5.012, 7.424, 3.802], [11.246, 7.276, 7.411], [5.309, 2.917, 7.889], [7.991, 12.782, 9.493], [0.579, 8.153, 0.945], [1.445, 12.973, 7.526], [8.285, 8.716, 9.639], [4.114, 9.751, 7.462], [0.571, 3.239, 3.503], [6.453, 6.545, 7.173], [2.697, 14.252, 4.116], [13.726, 1.465, 13.002], [6.115, 4.949, 11.227], [9.407, 1.579, 8.798], [2.731, 6.576, 10.165], [13.718, 0.312, 4.414], [12.187, 10.343, 14.342], [1.266, 10.61, 12.825]]}}, "run_times": ["melt and quench on a learned NEP in LAMMPS, and an anneal on PET-MAD-S 1.6, 6 runs (100 atoms): 819 to 846 s each on 4 vCPUs (AMD EPYC).", "r²SCAN+rVV10 relaxation in VASP, 6 runs (100 atoms): 345 to 950 s each on 16 vCPUs (AMD EPYC, Intel Xeon).", "r²SCAN response to a field in VASP, 4 runs (100 atoms): 1,319 to 2,575 s each on 16 vCPUs (AMD EPYC).", "r²SCAN+rVV10 force constants in VASP, 4 runs (100 atoms): 460 to 742 s each on 16 vCPUs (AMD EPYC).", "r²SCAN+rVV10 elastic constants in VASP, 6 runs (100 atoms): 591 to 1,138 s each on 16 vCPUs (AMD EPYC).", "HSE06 levels in VASP, 4 runs (100 atoms): 125 to 269 s each on 16 vCPUs (AMD EPYC, Intel Xeon).", "r²SCAN optical spectrum in VASP, 4 runs (100 atoms): 526 to 951 s each on 16 vCPUs (AMD EPYC, Intel Xeon)."]}